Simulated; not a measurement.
{"formula": "CaAu5Al2", "space_group": "Immm", "property": "Bader charges", "method": {"name": "r²SCAN, with Bader's analysis of the density", "program": "our DFT code", "known_error": "In our tests on over 100 crystals, our DFT code's and VASP's mean charges of an element differed by 0.01 e in the median, and by about 0.3 e at most, in perchlorates, where our DFT code's match a calculation with all the electrons."}, "notes": ["Sites are numbered by element in the order of the structure's list, and are given only where an element's atoms differ by 0.05 e or more.", "A Bader charge is not an oxidation state: in a salt it's usually smaller, and in an alloy it also counts how the atoms share the space.", "Our own script averages the atoms' charges, and gives any maximum of the density on a bond between two like atoms of a non-metal or metalloid to those atoms.", "Electrons between the atoms, as in an electride, count as an atom's unless the density has a maximum there.", "The values leave out spin–orbit coupling."], "values": {"mean_charges_e": {"Ca": 1.49, "Au": -1.07, "Al": 1.92}, "charges_of_unlike_sites_e": {"Au1": -0.8, "Au2": -1.13}, "mean_basin_volumes_Å3": {"Ca": 14.3, "Au": 25.7, "Al": 7.1}}, "structure": {"cell": {"a": 4.111, "b": 6.901, "c": 11.083}, "sites": [["Ca", "2a", 0, 0, 0], ["Au", "2d", 0.5, 0, 0.5], ["Au", "8l", 0, 0.211, 0.3642], ["Al", "4j", 0.5, 0, 0.2665]], "relaxed_in": "r²SCAN", "starting_structure": "a calculated one from the Alexandria database"}, "ground_state": {"method": "r²SCAN", "program": "our DFT code", "energy_above_hull_meV_per_atom": 86, "magnetic_order": "none"}, "run_times": {"this_property": ["Our DFT code, r²SCAN single point with Bader charges (8 atoms, 576 k-points): 21 s on 4 vCPUs (AMD EPYC)."]}}